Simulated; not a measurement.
{"title": "A matched pair for the selective deposition of Mo: MoCl₅, with SiMe₃(NMe₂) as the inhibitor, on Ir(111) and on SiO₂", "precursor": "MoCl₅ [molybdenum pentachloride]", "inhibitor": "SiMe₃(NMe₂) [(dimethylamino)trimethylsilane]", "co-reactant": "H₂ [hydrogen]", "series": ["Selective deposition: MoCl₅ [molybdenum pentachloride], after SiMe₃(NMe₂) [(dimethylamino)trimethylsilane], on two surfaces. The first is each member in turn, and the second is amorphous SiO₂ with 4.1 OH per nm²"], "method": "Plane-wave PAW DFT, on periodic slabs. Learned potentials quenched any glass and proposed the poses and paths, and r²SCAN+rVV10 refined the lowest, so it gives the structures, bond lengths and charges. The other functionals' energies are single points on those structures, with hybrids only where the slab has a gap. A lower pose or path may exist, and only a few sorts of first reaction were searched. On a layer those were up to three sorts at what is left of the surface, and one attack on the inhibitor.", "known_errors": "Such calculations failed our test of whether they predict a measured selectivity. A kinetic rule, which we fixed beforehand, turned their energies into a call of growth on one surface, on the other, or with no selectivity. It was right for 22 of 50 published cases (44%), where always saying “no selectivity” is right for 25. Of the 25 selective cases it got 6 and had 3 backwards, and it called 9 of the other 25 selective. Where all the functionals agreed it was right for 19 of 38. On 24 further cases it got 11, as does that same guess. This tests the slabs, the energies and that rule together, and says nothing of any one energy's accuracy. The simpler comparisons of rates that are given here weren't tested themselves, and neither they nor the methods' agreement should be read as a forecast of whether or where a film grows. Each surface is one small, ideal patch, which is taken to stay as it is. A rate is that of the most reactive site that was found, however scarce, so a face with few such sites can seem as reactive as one with many. Steps, grain boundaries, dirt, later reactions, the precursor's decomposition in the gas and the growth of nuclei are left out, so a ratio of first steps' rates isn't a film's selectivity. This method's transition states missed our check against measurements: r²SCAN+rVV10 put 18 of 19, mostly of small molecules on silicon and metals, lower against the gas than experiments do, and was off by 0.38 eV on average (76% of their mean size, or 3.7 decades in a rate at 250 °C), and rev-vdW-DF2 by 0.30 eV (59%). A second check judged r²SCAN+rVV10's mean errors by pass marks that we fixed beforehand. Its measurements are mostly of small molecules, and its desorptions mostly of weakly bound ones, near 200 K. The 55 free-energy barriers to desorption from metals were 22% off, mostly too high, which passes, but is no better than guessing one value for all (rev-vdW-DF2 was 30% off, mostly too low, and misses). Without Au and Ag r²SCAN+rVV10's error is 32%, which would miss. The 31 on bare oxides and graphite were 18% off, which passes (rev-vdW-DF2 was 29% off, and misses). The 20 prefactors of desorption were 1.5 decades off, mostly too high, which only just passes, but is no better than guessing one value for all. The 16 free-energy barriers to a first reaction on metals were 26% off, mostly too low, which misses (rev-vdW-DF2 was 26% off, mostly too low, and misses). The 14 free-energy barriers to a layer's decomposition on metals were 51% off, mostly too high, which misses, and is no better than guessing one value for all (rev-vdW-DF2 was 50% off, and misses). The worst was four times too high, in a perfect layer that left its fragments no free site, and 3 more layers gave no value. The 10 chances that a precursor reacts at a collision were 4.2 decades off, too high in 8, which misses, and is no better than guessing one value for all (rev-vdW-DF2 was 4.0 decades off, too high in 8, and misses). About half of those references are our estimates from the dose that saturates a face, whereas the calculation is for its best site. The 12 chances that H₂ or CH₄ reacts at a collision with a metal were 1.6 decades off, too high in 12, which passes (rev-vdW-DF2 was 1.0 decades off, too high in 10, and passes). The 43 full layers' densities were 27% off, which misses. On metals the outcome was right for 42 of 43 molecules that react on heating, and 18 of 27 that leave whole, which misses. Another 5 of its slowest cases hadn't ended. No rate was checked for a precursor of Mo, Ru or Hf, on a native oxide, or for any precursor on a layer. The SiO₂ slab isn't in its lowest form. The values here count from the slab as it was prepared, unless they say otherwise.", "definitions": "Energies are electronic ones, in eV, with no zero-point term. A binding energy, a top and a reaction energy count from the surface and the molecule apart, and are negative where they lie lower. A reaction's top is its highest saddle, or what stands in for one, and its products may lie higher still. Its barrier is that top above the whole molecule's bound state, as it's given. No barrier was searched between that state and the gas or a path's start, so the desorption barrier is taken as the binding's size. A reaction's values are those of the site where its path was followed, and its product may lie lower at another. A table of the fastest reaction's rates takes each method's own fastest at each temperature. But on a layer each reaction's way in from the gas was followed too, and gives the top where it's the harder step. A layer's loss counts from the intact layer, with any co-reactant apart. It's that of one of the better-held molecules, so a weaker one may go sooner, and the last ones later. A method that has no value for it is given r²SCAN+rVV10's in the fates. Those and the uptakes are a freshly dosed layer's, before any co-reactant. A star marks what is bound to the surface, and ·H a molecule or ligand that has taken up a hydrogen.", "rates": {"about": "Rates are by transition-state theory, from each named method's energies on r²SCAN+rVV10's structures, with a value for each temperature. The spread is the range of the methods' logarithms. rev-vdW-DF2 and optB88-vdW are close kin, so their agreement shows little. Gases are ideal, with their translation, rigid rotation, symmetry number and spin. Calculated vibrations are r²SCAN+rVV10's harmonic ones, of the whole molecule and of the surface's light atoms that it engages. A small imaginary one counts as real, and any under 50 cm⁻¹ is raised to that. Vibrations from the clean face are r²SCAN+rVV10's harmonic ones for the same sort of state without the inhibitor, so they leave out any entropy that crowding takes. Estimated vibrations come from a rule of ours, which turns a gas's rigid motions into soft vibrations and is fitted to calculated ones, so their prefactors are only typical ones. On 919 calculated states, most of them outside that fit, it misses the free energy's thermal part by 12% on average (about 13-fold in a rate at 280 °C), and by far more with bulky ligands, so it's shifted to match a like calculated state where there is one. Every site is taken to cover 0.2 nm², to match the calculated one, to ignore its neighbours and to trap each molecule that strikes it while it's empty. Desorption follows from that by detailed balance. “At once” marks a constant over kT/h, about 10¹³ s⁻¹, where this theory fails and no spread is given. A reaction's rate is how fast an unreacted site is converted for good, if that were its only reaction. A product can fall back until its by-product leaves, or until a further step uses it up, which is assumed to take a second. Only the time that a site spends unreacted is counted, unless a reaction's note says otherwise, so a rate can exceed that step's. A layer's group that leaves as a molecule counts as lost only once it's in the gas. An H atom that splits off an arriving molecule on a metal is assumed not to return. The rate includes the wait for a molecule, so it can't exceed the collisions, and methods that all reach that limit may still differ on the barrier. Tunnelling, other conformers and a weakly bound molecule's free gliding are left out, so the spread isn't the whole error. These are single steps on an ideal face, and not rates of growth.", "celsius": [250, 400, 550], "pressures_Pa": {"precursor": 10, "inhibitor": 100, "co-reactant": 100}}, "surfaces": {"Ir(111)": {"is": "bare Ir(111)", "work_function_eV": {"r²SCAN+rVV10": 5.63}}, "SiO₂": {"is": "amorphous SiO₂ with 4.1 OH per nm²", "note": "This is one patch of 1.5 nm² of one glass, whose sites differ from each other and from other patches'. It has strained small rings, and hollows about 5 Å deep.", "slab's_band_edges_from_the_vacuum_eV": {"r²SCAN+rVV10": {"highest_filled": -8.15, "lowest_empty": -1.93}, "HSE06-D3(BJ)": {"highest_filled": -9.09, "lowest_empty": -1.75}}}}, "precursor_on_the_clean_surfaces": {"Ir(111)": {"cell": "1.02 nm², 64 atoms before the gas, 3×3 k-points and 570 eV", "whole_molecule": {"held_by": "3 bonds between its Mo and the face's Ir and 4 bonds between its Cl and the face's Ir", "shortest_distances_Å": {"its Mo to the face's Ir": 2.5, "its Cl to the face's Ir": 2.39}, "its_most_stretched_bond": "Mo–Cl, by 15%", "bader_charge_of_the_bound_molecule_e": -0.53, "binding_energy_eV": {"r²SCAN+rVV10": -4.16, "rev-vdW-DF2": -3.47, "optB88-vdW": -3.37, "spread": "0.79 eV (19%)"}, "vibrations": "calculated", "desorption": {"log10_prefactor_per_second_at_400_C": 18.7, "log10_rate_constant_per_second": {"r²SCAN+rVV10": [-20.0, -11.3, -5.9], "rev-vdW-DF2": [-13.4, -6.2, -1.7], "optB88-vdW": [-12.4, -5.4, -1.1], "spread": [7.6, 5.9, 4.8]}}}, "fastest_reaction_by_r²SCAN+rVV10_at_400_C": {"equation": "MoCl₅ → MoCl₄* + Cl*", "doubts": ["Some of these results are doubtful; see the notes after them."], "sort": "scission of its Mo–Cl bond", "lengths_at_its_top_Å": {"Mo–Cl, parting": 3.0}, "bader_charge_of_the_gas's_atoms_at_its_end_e": -0.6, "reaction_energy_eV": {"r²SCAN+rVV10": -4.41, "rev-vdW-DF2": -3.61, "optB88-vdW": -3.5, "spread": "0.91 eV (21%)"}, "vibrations": "calculated", "log10_prefactor_per_second_at_400_C": 12.9, "notes_on_the_results": {"doubts": ["By r²SCAN+rVV10 at 400 °C its product mostly falls back, so its rate rests on the assumed further step, and would be higher if that is quicker, as when its parts move apart on the metal or one of them desorbs."]}}}, "SiO₂": {"cell": "1.45 nm², 101 atoms before the gas, 1×1 k-points and 540 eV", "whole_molecule": {"held_by": "1 bond between its Mo and the face's O and 1 hydrogen bond between its Cl and the face's H", "shortest_distances_Å": {"its Mo to the face's O": 2.28, "its Cl to the face's H": 2.11}, "bader_charge_of_the_bound_molecule_e": -0.04, "binding_energy_eV": {"r²SCAN+rVV10": -1.08, "rev-vdW-DF2": -0.9, "optB88-vdW": -1.18, "HSE06-D3(BJ)": -1.15, "spread": "0.28 eV (26%)"}, "vibrations": "calculated", "desorption": {"log10_prefactor_per_second_at_400_C": 17.6, "log10_rate_constant_per_second": {"r²SCAN+rVV10": [8.3, 10.4, 11.7], "rev-vdW-DF2": [10.0, 11.7, 12.8], "optB88-vdW": [7.4, 9.7, 11.1], "HSE06-D3(BJ)": [7.6, 9.9, 11.3], "spread": [2.6, 2.0, 1.7]}}}, "fastest_reaction_by_r²SCAN+rVV10_at_400_C": {"equation": "O–H* + MoCl₅ → O–MoCl₄* + HCl", "doubts": ["Some of these results are doubtful; see the notes after them."], "sort": "exchange of its Cl with the face's O–H", "lengths_at_its_top_Å": {"O–H, parting": 1.83, "H–Cl, forming": 1.31, "Mo–O, forming": 1.96}, "reaction_energy_with_the_by_product_in_the_gas_eV": {"r²SCAN+rVV10": -0.2, "rev-vdW-DF2": -0.15, "optB88-vdW": -0.4, "HSE06-D3(BJ)": -0.35, "spread": "0.25 eV (125%)"}, "the_same_with_the_product_settled_to_a_lower_form_which_the_rates_do_not_use_eV": {"r²SCAN+rVV10": -0.67, "rev-vdW-DF2": -0.5, "optB88-vdW": -0.65, "HSE06-D3(BJ)": -0.72, "spread": "0.22 eV (33%)"}, "desorption_barrier_of_the_by_product_eV": {"r²SCAN+rVV10": 0.34, "rev-vdW-DF2": 0.31, "optB88-vdW": 0.4, "HSE06-D3(BJ)": 0.37, "spread": "0.09 eV (26%)"}, "vibrations": "calculated", "log10_prefactor_per_second_at_400_C": 13.3, "notes_on_the_results": {"doubts": ["Another proposed path, which might be lower, came to nothing in DFT."]}}, "other_reactions": [{"equation": "MoCl₅ → MoCl₄* + Cl*", "no_result": "DFT followed it, but its top, its product or its rate was unsound, so its values are left out. As calculated it wasn't clearly faster than those that are given, though it might be."}]}}, "inhibitor_on_the_clean_surfaces": {"Ir(111)": {"cell": "1.02 nm², 64 atoms before the gas, 3×3 k-points and 570 eV", "whole_molecule": {"held_by": "1 bond between its N and the face's Ir", "shortest_distances_Å": {"its N to the face's Ir": 2.31}, "its_most_stretched_bond": "Si–N, by 6%", "bader_charge_of_the_bound_molecule_e": 0.18, "binding_energy_eV": {"r²SCAN+rVV10": -1.42, "rev-vdW-DF2": -1.08, "optB88-vdW": -1.17, "spread": "0.34 eV (24%)"}, "vibrations": "calculated", "desorption": {"log10_prefactor_per_second_at_400_C": 18.5, "log10_rate_constant_per_second": {"r²SCAN+rVV10": [5.8, 8.7, 10.4], "rev-vdW-DF2": [9.0, 11.2, 12.5], "optB88-vdW": [8.2, 10.6, 12.0], "spread": [3.2, 2.5, 2.1]}}}, "fastest_reaction_by_r²SCAN+rVV10_at_400_C": {"equation": "SiMe₃(NMe₂) → C₅H₁₄NSi* + H*, by C–H scission", "doubts": ["Some of these results are doubtful; see the notes after them."], "sort": "scission of one of its C–H bonds", "lengths_at_its_top_Å": {"C–H, parting": 1.39}, "bader_charge_of_the_gas's_atoms_at_its_end_e": -0.09, "reaction_energy_eV": {"r²SCAN+rVV10": -1.91, "rev-vdW-DF2": -1.47, "optB88-vdW": -1.49, "spread": "0.44 eV (23%)"}, "vibrations": "calculated", "log10_prefactor_per_second_at_400_C": 11.7, "notes_on_the_results": {"doubts": ["By r²SCAN+rVV10 at 400 °C its H could return within a second, so its rate holds only if that H is carried off.", "Its reaction energy is that of a lower form of the product, to which no way was calculated."]}}, "other_reactions": [{"equation": "SiMe₃(NMe₂) → SiMe₃* + NMe₂*", "doubts": ["Some of these results are doubtful; see the notes after them."], "r²SCAN+rVV10": {"reaction_energy_eV": -1.8}, "notes_on_the_results": {"doubts": ["At 400 °C its product mostly falls back.", "Its reaction energy is that of a lower form of the product, to which no way was calculated."]}}]}, "SiO₂": {"cell": "1.45 nm², 101 atoms before the gas, 1×1 k-points and 540 eV", "whole_molecule": {"held_by": "1 hydrogen bond between its N and the face's H", "shortest_distances_Å": {"its N to the face's H": 1.61}, "its_most_stretched_bond": "Si–N, by 3%", "bader_charge_of_the_bound_molecule_e": 0.12, "binding_energy_eV": {"r²SCAN+rVV10": -1.08, "rev-vdW-DF2": -1.06, "optB88-vdW": -1.3, "HSE06-D3(BJ)": -1.18, "ωB97M-V": -1.06, "spread": "0.24 eV (22%)"}, "vibrations": "calculated", "desorption": {"log10_prefactor_per_second_at_400_C": 18.2, "log10_rate_constant_per_second": {"r²SCAN+rVV10": [8.8, 10.9, 12.2], "rev-vdW-DF2": [9.0, 11.1, 12.4], "optB88-vdW": [6.7, 9.3, 10.9], "HSE06-D3(BJ)": [7.9, 10.2, 11.7], "ωB97M-V": [9.1, 11.1, 12.4], "spread": [2.4, 1.8, 1.5]}}}, "fastest_reaction_by_r²SCAN+rVV10_at_400_C": {"equation": "O–H* + SiMe₃(NMe₂) → O–SiMe₃* + HNMe₂", "doubts": ["Some of these results are doubtful; see the notes after them."], "sort": "exchange of its NMe₂ with the face's O–H", "lengths_at_its_top_Å": {"O–H, parting": 2.16, "H–N, forming": 1.02, "Si–O, forming": 1.93}, "reaction_energy_with_the_by_product_in_the_gas_eV": {"r²SCAN+rVV10": -0.99, "rev-vdW-DF2": -0.92, "optB88-vdW": -1.02, "HSE06-D3(BJ)": -1.01, "ωB97M-V": -1.0, "spread": "0.10 eV (10%)"}, "desorption_barrier_of_the_by_product_eV": {"rev-vdW-DF2": 0.47, "optB88-vdW": 0.66, "HSE06-D3(BJ)": 0.54, "ωB97M-V": 0.54}, "vibrations": "calculated", "log10_prefactor_per_second_at_400_C": 12.1, "notes_on_the_results": {"doubts": ["An approximate top stands in for its transition state, so its rate is rough.", "Its top is a saddle that a separate search of ours found, and wasn't converged again here."]}}}}, "inhibitor_layers": {"Ir(111)": {"form": "a layer of SiC₅H₁₄N from SiMe₃(NMe₂), held by C–Ir and N–Ir bonds (SiMe₃(NMe₂) → SiC₅H₁₄N* + ½ H₂)", "molecules_in_the_cell": 3, "molecules_per_nm2": 1.9, "height_Å": 5.5, "bonds_to_the_face": {"C–Ir": {"for_each_molecule": 1.0, "mean_Å": 2.11}, "N–Ir": {"for_each_molecule": 1.0, "mean_Å": 2.27}}, "share_of_the_face_hidden_from_above": 0.81, "widest_opening_from_above_Å": 1.9, "widest_opening_with_one_missing_Å": 7.8, "energy_of_adding_the_first_eV": {"r²SCAN+rVV10": -1.4, "rev-vdW-DF2": -1.06, "optB88-vdW": -1.09, "spread": "0.34 eV (24%)"}, "loss_by_heat": {"equation": "SiC₅H₁₄N* → SiC₄H₁₂N* + CH* + H*", "doubts": ["Only the scission of one of each molecule's Si–C bonds was searched. Its other bonds may part far sooner.", "Some of these results are doubtful; see the notes after them."], "reaction_energy_eV": {"r²SCAN+rVV10": -1.08, "rev-vdW-DF2": -0.91, "optB88-vdW": -0.75, "spread": "0.33 eV (31%)"}, "vibrations": "calculated and estimated", "log10_rate_of_crossing_its_top_per_molecule_per_second": {"r²SCAN+rVV10": [9.2, 10.1, 10.6], "rev-vdW-DF2": [9.0, 9.9, 10.5], "optB88-vdW": [7.9, 9.0, 9.8], "spread": [1.3, 1.1, 0.8]}, "notes_on_the_results": {"doubts": ["By r²SCAN+rVV10 at 400 °C its product mostly falls back, so its rate of crossing is an upper limit on its decomposing by this path.", "Bonds other than its own changed too, and the energies include that.", "In SiC₅H₁₄N* → SiC₄H₁₂N* + CH* + H* nothing was followed to the gas. Its products lie where the path ended, which may be far above their lowest places. So the molecule may decompose nearly as fast as it crosses that top."]}}}, "SiO₂": {"form": "a layer of SiC₃H₉ from SiMe₃(NMe₂), held by Si–O bonds, in place of some of the face's H (SiMe₃(NMe₂) + H* → SiC₃H₉* + C₂H₇N)", "molecules_in_the_cell": 4, "molecules_per_nm2": 2.8, "height_Å": 3.1, "bonds_to_the_face": {"Si–O": {"for_each_molecule": 1.0, "mean_Å": 1.67}}, "share_of_the_face_hidden_from_above": 0.79, "widest_opening_from_above_Å": 3.2, "widest_opening_with_one_missing_Å": 5.1, "face's_protons_left_in_the_cell": {"O–H": 2}, "energy_of_adding_the_first_eV": {"r²SCAN+rVV10": -1.06, "rev-vdW-DF2": -0.97, "optB88-vdW": -1.11, "HSE06-D3(BJ)": -1.12, "ωB97M-V": -1.06, "spread": "0.15 eV (14%)"}, "loss_by_heat": {"equation": "C₃H₉OSi* + H* → C₃H₁₀OSi", "doubts": ["Some of these results are doubtful; see the notes after them."], "reaction_energy_with_the_by_product_in_the_gas_eV": {"r²SCAN+rVV10": 2.16, "rev-vdW-DF2": 1.95, "optB88-vdW": 2.21, "HSE06-D3(BJ)": 2.31, "ωB97M-V": 2.17, "spread": "0.36 eV (17%)"}, "vibrations": "calculated and estimated", "log10_rate_per_molecule_per_second": {"r²SCAN+rVV10": [-1.4, 2.0, 4.1], "rev-vdW-DF2": [-0.4, 2.7, 4.7], "optB88-vdW": [-1.5, 2.2, 4.3], "HSE06-D3(BJ)": [-2.5, 1.3, 3.5], "ωB97M-V": [-1.7, 1.8, 3.9], "spread": [2.1, 1.4, 1.2]}, "notes_on_the_results": {"doubts": ["Its top has no imaginary vibration among the atoms that were moved, so it's very flat, or needs more of the face to move.", "A path with a saddle 0.28 eV lower was passed over, for its poorer product or its other stages.", "The step C₃H₉OSi* + H* → C₃H₁₀OSi uses up a cell's 2 remaining acidic H, so by itself it can take at most 2 of its 4 molecules, and only thins the layer.", "The layer is crowded, in that its weakest molecule gains 0.4 eV less than a lone one in r²SCAN+rVV10. Any one molecule's loss can relieve that, so a fast loss may only thin the layer."]}}, "loss_by_H₂": {"equation": "C₃H₉Si* + H₂ → C₃H₁₀Si + H*", "doubts": ["Some of these results are doubtful; see the notes after them."], "reaction_energy_with_the_by_product_in_the_gas_eV": {"rev-vdW-DF2": 1.13, "optB88-vdW": 1.4, "HSE06-D3(BJ)": 1.21, "ωB97M-V": 1.29}, "vibrations": "calculated", "log10_rate_per_molecule_per_second": {"rev-vdW-DF2": [-19.4, -14.2, -10.9], "optB88-vdW": [-20.0, -14.7, -11.3], "HSE06-D3(BJ)": [-14.7, -11.3], "ωB97M-V": [-21.4, -15.8, -12.2]}, "notes_on_the_results": {"doubts": ["The layer is crowded, in that its weakest molecule gains 0.4 eV less than a lone one in r²SCAN+rVV10. Any one molecule's loss can relieve that, so a fast loss may only thin the layer."]}}}}, "precursor_on_a_full_layer": {"Ir(111)": {"note": "These take the layer as given, though r²SCAN+rVV10 doesn't show it to stay at 250 or 400 or 550 °C.", "doubts": ["Some of these results are doubtful; see the notes after them."], "not_searched": ["The products of an attack at the N that anchors the inhibitor, with a ligand going to the face's Ir didn't keep their bonds as DFT relaxed them."], "whole_molecule": {"held_by": "the charge that it has traded with the surface, with no bond or hydrogen bond, going by distances", "shortest_distances_Å": {"its Cl to the face's Ir": 3.36}, "height_of_its_Mo_above_the_undisturbed_layer's_highest_heavy_atom_Å": 0.3, "bader_charge_of_the_bound_molecule_e": -0.87, "binding_energy_eV": {"r²SCAN+rVV10": -1.84, "rev-vdW-DF2": -1.34, "optB88-vdW": -1.61, "spread": "0.50 eV (27%)"}, "vibrations": "estimated", "desorption": {"log10_prefactor_per_second_at_400_C": 16.8, "log10_rate_constant_per_second": {"r²SCAN+rVV10": [0.5, 4.2, 6.5], "rev-vdW-DF2": [5.3, 7.9, 9.5], "optB88-vdW": [2.7, 5.9, 7.9], "spread": [4.8, 3.7, 3.0]}}}, "notes_on_the_results": {"doubts": ["The whole precursor binds more strongly once it has entered between the inhibitors, which is listed as a reaction.", "The bound precursor is partly or wholly an ion, with no bond to the face or the layer. Such ions repel, so this binding holds only for about one to a cell, and doesn't show that they would fill the sites. No hybrid checked that transfer of charge, which semilocal functionals tend to overstate."]}}, "SiO₂": {"note": "These take the layer as given, though r²SCAN+rVV10 doesn't show it to stay at 400 or 550 °C.", "cell": "1.45 nm², with 149 atoms in the slab and its layer, 1×1 k-points and a cutoff of 540 eV", "not_searched": ["The clean face's reaction MoCl₅ → MoCl₄* + Cl* wasn't searched here."], "whole_molecule": {"held_by": "no bond or hydrogen bond, going by distances", "shortest_distances_Å": {"its Cl to an inhibitor's H": 2.87}, "height_of_its_Mo_above_the_undisturbed_layer's_highest_heavy_atom_Å": 1.3, "bader_charge_of_the_bound_molecule_e": -0.01, "binding_energy_eV": {"r²SCAN+rVV10": -0.56, "optB88-vdW": -0.76, "HSE06-D3(BJ)": -0.73}, "vibrations": "estimated", "desorption": {"log10_rate_constant_per_second": {"r²SCAN+rVV10": [12.5, "at once", "at once"], "rev-vdW-DF2": [13.0, "at once", "at once"], "optB88-vdW": [10.6, 12.0, 12.8], "HSE06-D3(BJ)": [10.9, 12.2, 12.9], "spread": [2.4, null, null]}}}, "fastest_reaction_by_r²SCAN+rVV10_at_400_C": {"equation": "O–[C₃H₉Si]* + MoCl₅ → O–MoCl₄* + [C₃H₉Si]Cl, where the inhibitor's group is in square brackets", "sort": "an attack across the Si–O bond that anchors the inhibitor", "lengths_at_its_top_Å": {"Si–O, parting": 2.84, "Si–Cl, forming": 3.61, "Mo–O, forming": 1.97}, "reaction_energy_with_the_by_product_in_the_gas_eV": {"r²SCAN+rVV10": 0.11, "rev-vdW-DF2": 0.23, "optB88-vdW": 0.24, "HSE06-D3(BJ)": 0.0, "spread": "0.24 eV (218%)"}, "desorption_barrier_of_the_by_product_eV": {"r²SCAN+rVV10": 0.28, "rev-vdW-DF2": 0.19, "optB88-vdW": 0.57, "HSE06-D3(BJ)": 0.31, "spread": "0.38 eV (136%)"}, "vibrations": "estimated", "log10_prefactor_per_second_at_400_C": 12.2}, "other_reactions": [{"equation": "O–H* + MoCl₅ → O–MoCl₄* + HCl", "doubts": ["Some of these results are doubtful; see the notes after them."], "r²SCAN+rVV10": {"reaction_energy_with_the_by_product_in_the_gas_eV": 0.57}, "notes_on_the_results": {"doubts": ["Its saddle wasn't followed down to the reactants and the products."]}}]}}, "precursor_on_a_layer_with_one_molecule_missing": {"Ir(111)": {"note": "These take the layer as given, though r²SCAN+rVV10 doesn't show it to stay at 250 or 400 or 550 °C.", "not_searched": ["No further reaction was searched, since in the learned potential the precursor reacts freely with the face itself."], "whole_molecule": {"held_by": "bonding of its Mo to the face's Ir and bonding of its Cl to the face's Ir", "shortest_distances_Å": {"its Cl to the face's Ir": 2.41, "its Mo to the face's Ir": 2.53}, "height_of_its_Mo_above_the_undisturbed_layer's_highest_heavy_atom_Å": -2.7, "bader_charge_of_the_bound_molecule_e": -0.83, "binding_energy_eV": {"r²SCAN+rVV10": -4.37, "rev-vdW-DF2": -3.69, "optB88-vdW": -3.67, "spread": "0.70 eV (16%)"}, "vibrations": "estimated", "desorption": {"log10_prefactor_per_second_at_400_C": 19.1, "log10_rate_constant_per_second": {"r²SCAN+rVV10": [-22.2, -13.0, -7.2], "rev-vdW-DF2": [-15.7, -7.9, -3.0], "optB88-vdW": [-15.5, -7.8, -2.9], "spread": [6.7, 5.2, 4.3]}}}, "fastest_reaction_by_r²SCAN+rVV10_at_400_C": {"equation": "MoCl₅ → MoCl₄* + Cl*", "doubts": ["Some of these results are doubtful; see the notes after them."], "sort": "scission of its Mo–Cl bond", "lengths_at_its_top_Å": {"Mo–Cl, parting": 3.02}, "reaction_energy_eV": {"r²SCAN+rVV10": -4.53, "rev-vdW-DF2": -3.73, "optB88-vdW": -3.73, "spread": "0.80 eV (18%)"}, "vibrations": "from the clean face and estimated", "log10_prefactor_per_second_at_400_C": 13.2, "notes_on_the_results": {"doubts": ["By r²SCAN+rVV10 at 400 °C its product mostly falls back, so its rate rests on the assumed further step, and would be higher if that is quicker, as when its parts move apart on the metal or one of them desorbs."]}}}, "SiO₂": {"note": "These take the layer as given, though r²SCAN+rVV10 doesn't show it to stay at 400 or 550 °C.", "cell": "1.45 nm², with 137 atoms in the slab and its layer, 1×1 k-points and a cutoff of 540 eV", "not_searched": ["The clean face's reaction MoCl₅ → MoCl₄* + Cl* wasn't searched here."], "whole_molecule": {"held_by": "no bond or hydrogen bond, going by distances", "shortest_distances_Å": {"its Cl to the face's Si": 3.53}, "height_of_its_Mo_above_the_undisturbed_layer's_highest_heavy_atom_Å": 0.4, "bader_charge_of_the_bound_molecule_e": 0.0, "binding_energy_eV": {"r²SCAN+rVV10": -0.66, "rev-vdW-DF2": -0.58, "optB88-vdW": -0.86, "HSE06-D3(BJ)": -0.81, "spread": "0.28 eV (42%)"}, "vibrations": "estimated", "desorption": {"log10_prefactor_per_second_at_400_C": 16.5, "log10_rate_constant_per_second": {"r²SCAN+rVV10": [11.6, 12.7, "at once"], "rev-vdW-DF2": [12.4, "at once", "at once"], "optB88-vdW": [9.6, 11.2, 12.2], "HSE06-D3(BJ)": [10.1, 11.6, 12.5], "spread": [2.8, null, null]}}}, "fastest_reaction_by_r²SCAN+rVV10_at_400_C": {"equation": "O–H* + MoCl₅ → O–MoCl₄* + HCl", "sort": "exchange of its Cl with the face's O–H", "lengths_at_its_top_Å": {"O–H, parting": 1.31, "H–Cl, forming": 1.47, "Mo–O, forming": 1.99}, "reaction_energy_with_the_by_product_in_the_gas_eV": {"r²SCAN+rVV10": 0.12, "rev-vdW-DF2": 0.32, "optB88-vdW": 0.11, "HSE06-D3(BJ)": 0.03, "spread": "0.29 eV (242%)"}, "vibrations": "calculated and from the clean face and estimated", "log10_prefactor_per_second_at_400_C": 12.1, "notes_on_the_results": {"doubts": ["In DFT its products didn't keep the equation's bonds while they lay together on the surface, so only their energy apart is given."]}}, "other_reactions": [{"equation": "O–[C₃H₉Si]* + MoCl₅ → O–MoCl₄* + [C₃H₉Si]Cl, where the inhibitor's group is in square brackets", "doubts": ["Some of these results are doubtful; see the notes after them."], "r²SCAN+rVV10": {"reaction_energy_with_the_by_product_in_the_gas_eV": -0.05}, "notes_on_the_results": {"doubts": ["Its saddle wasn't followed down to the reactants and the products."]}}]}}, "comparison": {"about": "These are calculated steps on ideal slabs, and no forecast of whether or where a film grows, even where the methods agree. A rule that we built on such steps called 22 of 50 published cases of selective deposition rightly (44%), where always saying “no selectivity” gets 25. What follows comes from the same states as the rates above. The precursor's uptake is how often an empty site gains it for at least a second. Where the bound molecule stays that long, every collision is assumed to count, less any that a calculated saddle before that state turns back. Otherwise it's the collisions times the chance of its likeliest reaction that leaves its central atom there. It has a range where a product can fall back or carry that atom off, or where the whole molecule, if it ignored its neighbours, would fill most sites but leaves within a second, as the further step that uses that state up takes a second or no time. Where r²SCAN+rVV10 has a by-product leave within that second, its calculated exit is the further step, and gives no range. By our own criterion the inhibitor stays where a lone molecule takes the layer's form within 100 s at 100 Pa, and then can't return to the gas within a second. A form that loses an H to a metal, or an acidic one to a bare metallic nitride's N or a metal's adsorbed O (whose hop to the metal is assumed), stays instead unless it's over 0.2 eV uphill in free energy, with that H adsorbed or gone as H₂ at 0.1 Pa, and always where we lack the H's energy. The layer is then taken to be complete, unless heat removes one of its molecules, or takes one over the top of a scission on a metal (other than a β hydrogen's), within a second, which may only thin it, and the precursor then has no rate. Nor has it where a form that wouldn't last crosses such a top, or loses one of two fragments other than H, sooner than it returns to the gas. Otherwise, where no form stays the surface is taken to be clean, though a few molecules may still break there, and where only another form does, whose layer wasn't calculated, the precursor has no rate. A layer is full by our own cut-off on what a further molecule gains, and a missing molecule's site is as it was before the inhibitor came. Further bonds, cross-links and reactions of a molecule's leftover ligands are left out, and only a few sorts of loss were searched. A form that has given off a by-product is assumed not to return, though on a hydroxylated oxide it might, by taking a neighbouring OH's proton.", "the_inhibitor's_fate": {"Ir(111)": {"note": "These leave out a possible way of decomposing, which wasn't searched.", "r²SCAN+rVV10": ["thins or decomposes", "thins or decomposes", "thins or decomposes"], "rev-vdW-DF2": ["thins or decomposes", "thins or decomposes", "thins or decomposes"], "optB88-vdW": ["thins or decomposes", "thins or decomposes", "thins or decomposes"]}, "SiO₂": {"r²SCAN+rVV10": ["stays", "is thinned by heat", "is thinned by heat"], "rev-vdW-DF2": ["stays", "is thinned by heat", "is thinned by heat"], "optB88-vdW": ["stays", "is thinned by heat", "is thinned by heat"], "HSE06-D3(BJ)": ["stays", "is thinned by heat", "is thinned by heat"], "ωB97M-V": ["stays", "is thinned by heat", "is thinned by heat"]}}, "log10_of_the_precursor's_uptake_on_Ir(111)_over_that_on_SiO₂": {"without the inhibitor": {"r²SCAN+rVV10": [1.0, 1.8, 2.2], "rev-vdW-DF2": [2.0, 2.5, 2.8], "optB88-vdW": [0.0, 0.4, 1.0], "spread": [2.0, 2.1, 1.8]}}, "at_400_C": {"the inhibitor": "By r²SCAN+rVV10, on Ir(111) the inhibitor thins or decomposes, and on SiO₂ it is thinned by heat. On Ir(111) the layer's form lasts only if the H that it loses is carried off. On Ir(111) heat breaks up a better-held molecule of the layer in very roughly 10^-10 s (SiC₅H₁₄N* → SiC₄H₁₂N* + CH* + H*, -1.1 eV), though its fragments may rejoin. What that leaves can differ from the calculated gap. On SiO₂ the inhibitor's own barrier is rough, as its top is no saddle. On SiO₂ heat removes a better-held molecule of the layer in very roughly 10^-2 s (C₃H₉OSi* + H* → C₃H₁₀OSi, +2.2 eV), but that uses up the acidic H, and so only thins it. What that leaves can differ from the calculated gap.", "without the inhibitor": "By r²SCAN+rVV10, on Ir(111) the precursor binds by 4.2 eV and stays, and is assumed to be taken up at every collision, which is an upper limit, as any barrier on its way in is left out. On SiO₂ the precursor is taken up by reacting (O–H* + MoCl₅ → O–MoCl₄* + HCl), at about 10^2 s⁻¹. On SiO₂ that reaction may have an easier way than the one that is given, so the rate may be too low. Its calculated uptake is at least tenfold faster on Ir(111) by r²SCAN+rVV10 and rev-vdW-DF2, but within tenfold on the two by optB88-vdW. It's over 1 s⁻¹ on both by all 3 methods."}}}